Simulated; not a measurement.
{"material": "amorphous Y₀.₆Al₀.₄O₁.₅ on Si", "family": "amorphous insulators on silicon, germanium and other cubic channels", "design": {"channel": "Si", "host": "Y", "guest": "Al", "share": 0.4, "nitrogen": 0}, "what": "one periodic stack of amorphous Y₀.₆Al₀.₄O₁.₅ and Si(001), with two interfaces", "formula": "Al19Y29O88Si88", "method": "A stack is periodic, with two abrupt interfaces on Si(001), and has no native oxide, interlayer, hydrogen or fixed charge. The insulator has just enough extra anions to take the electrons of the faces' cut bonds. The insulator was melted and quenched between the faces by the learned potential PET-MAD, with every mass set to 25 u, under restraints that keep the channel whole, its back bonds free of anions, the anions apart and the film unpolarised. Then r²SCAN relaxed it for up to about eight steps at one k-point, with the channel's inner planes held, and lined up the two sides by the potentials at their atoms. The insulator's edges are medians over 6 cells of the glass alone, which PET-MAD quenched and r²SCAN relaxed. They are from PBE0 with 1/ε∞ of exact exchange, in one snapshot of PET-MAD's zero-point and 300 K vibrations. The channel's edges are HSE06's at r²SCAN's lattice, with the valence edge raised as spin–orbit coupling raises r²SCAN's. The code is our DFT code, but for the channel's lattice and spin–orbit shift and the glass's ε∞, which are VASP's.", "check_against_measurements": {"summary": "This method failed its check, against internal photoemission from one group on 12 channels and photoemission from seven groups on silicon. Between channels, a change in the insulator's conduction edge over the channel's valence edge was 0.68 eV off (root mean square), where 0.5 was allowed and predicting no change gives 0.70. A change of insulator was 0.69 eV off for electrons, against 0.64, and 0.87 for holes, against 0.92. Without silica, both were about twice as far off as predicting no change. Against internal photoemission, the conduction edges of insulators other than silica lay 0.5 eV too low on silicon, on average, and 0.5 eV too high on germanium. Barriers for holes were 0.7 eV too high on average, and Al₂O₃'s and HfO₂'s on silicon 0.9 to 2.3 eV too high. Nine of the alloy channels weren't compared, SiGe among them. The channel's gap, which the barrier for electrons subtracts, is unchecked, as are the density, the permittivity and the bonds.", "properties": {}}, "caveats": ["The potential feels no long-range field, and it sets where the ions near the interface end up, and so the interface's dipole. Melting eight pairs again in r²SCAN moved their mean barriers by up to 0.7 eV, and the standard errors leave that out.", "A stack has a gap if r²SCAN gives it over 0.3 eV at its one k-point. The others are averaged in, and the mean is unsound if they are the majority.", "By our own rule, a cell is partly crystallised if its cations' strongest Bragg peak is over half a perfect crystal's. Glassy ones have 0.15 to 0.4 of it, and some lie between.", "The hybrid's gaps of these glasses can miss those of real films by about 2 eV either way. Silica's is 9.9 eV against a measured 8.9 (Afanas'ev and Stesmans, 2000)."], "against_photoemission": "This very pair wasn't compared. In the check's Y₂O₃ on Si, the insulator's conduction edge over the channel's valence edge is 0.13 eV below the median of 2 series of measurements (whose values span 0.4 eV), and the barrier for holes is 0.14 eV below the median of 2 series of measurements (whose values span 0.8 eV). This design may miss by another amount.", "this_stack": {"electron_barrier_ev": 2.522, "hole_barrier_ev": 2.567, "r2scan_gap_at_one_k_point_ev": 1.336}, "mean_of_all_stacks": {"electron_barrier_ev": 1.752, "hole_barrier_ev": 3.337, "percent_with_a_gap": 100.0}, "partly_crystallised": false, "strongest_bragg_peak_of_the_cations": 0.228, "mean_atom_of_the_channel_faces": {"bonds_to_insulator_anions": 1.938, "bonds_to_insulator_cations": 0.0, "bonds_along_the_face": 0.125, "share_with_under_four_bonds": 0.0}, "largest_force_left_ev_angstrom": 0.118, "quench_ps": 14.1, "structure_from_learned_potential": {"lattice_angstrom": [[10.88, 0.0, 0.0], [0.0, 10.88, 0.0], [0.0, 0.0, 30.257]], "sites_fractional": [["Si", 0.0322, 0.0178, 0.4533], ["Si", 0.2232, 0.2435, 0.4511], ["Si", 0.9257, 0.4506, 0.4421], ["Si", 0.2325, 0.7408, 0.4519], ["Si", 0.5247, 0.0519, 0.4519], ["Si", 0.775, 0.2042, 0.4543], ["Si", 0.5654, 0.5538, 0.4525], ["Si", 0.7073, 0.7241, 0.4533], ["Si", 0.1057, 0.3724, 0.4048], ["Si", 0.3738, 0.1411, 0.4064], ["Si", 0.1293, 0.8749, 0.405], ["Si", 0.3782, 0.6187, 0.4122], ["Si", 0.6435, 0.4027, 0.4042], ["Si", 0.8878, 0.1036, 0.4024], ["Si", 0.6175, 0.8829, 0.4108], ["Si", 0.8639, 0.6352, 0.4074], ["Si", 0.9961, 0.2438, 0.358], ["Si", 0.2549, 0.004, 0.3609], ["Si", 0.9994, 0.7523, 0.3613], ["Si", 0.249, 0.4989, 0.3629], ["Si", 0.5084, 0.2604, 0.3619], ["Si", 0.7465, 0.9915, 0.3604], ["Si", 0.4948, 0.7509, 0.3635], ["Si", 0.7597, 0.5132, 0.3557], ["Si", 0.125, 0.125, 0.3146], ["Si", 0.375, 0.375, 0.3146], ["Si", 0.125, 0.625, 0.3146], ["Si", 0.375, 0.875, 0.3146], ["Si", 0.625, 0.125, 0.3146], ["Si", 0.875, 0.375, 0.3146], ["Si", 0.625, 0.625, 0.3146], ["Si", 0.875, 0.875, 0.3146], ["Si", 0.0, 0.0, 0.2697], ["Si", 0.25, 0.25, 0.2697], ["Si", 0.0, 0.5, 0.2697], ["Si", 0.25, 0.75, 0.2697], ["Si", 0.5, 0.0, 0.2697], ["Si", 0.75, 0.25, 0.2697], ["Si", 0.5, 0.5, 0.2697], ["Si", 0.75, 0.75, 0.2697], ["Si", 0.125, 0.375, 0.2247], ["Si", 0.375, 0.125, 0.2247], ["Si", 0.125, 0.875, 0.2247], ["Si", 0.375, 0.625, 0.2247], ["Si", 0.625, 0.375, 0.2247], ["Si", 0.875, 0.125, 0.2247], ["Si", 0.625, 0.875, 0.2247], ["Si", 0.875, 0.625, 0.2247], ["Si", 0.0, 0.25, 0.1798], ["Si", 0.25, 0.0, 0.1798], ["Si", 0.0, 0.75, 0.1798], ["Si", 0.25, 0.5, 0.1798], ["Si", 0.5, 0.25, 0.1798], ["Si", 0.75, 0.0, 0.1798], ["Si", 0.5, 0.75, 0.1798], ["Si", 0.75, 0.5, 0.1798], ["Si", 0.125, 0.125, 0.1348], ["Si", 0.375, 0.375, 0.1348], ["Si", 0.125, 0.625, 0.1348], ["Si", 0.375, 0.875, 0.1348], ["Si", 0.625, 0.125, 0.1348], ["Si", 0.875, 0.375, 0.1348], ["Si", 0.625, 0.625, 0.1348], ["Si", 0.875, 0.875, 0.1348], ["Si", 0.0005, 0.9949, 0.0889], ["Si", 0.2554, 0.2483, 0.0888], ["Si", 0.0021, 0.494, 0.0899], ["Si", 0.2517, 0.7487, 0.0889], ["Si", 0.5022, 0.9941, 0.0888], ["Si", 0.7556, 0.2475, 0.09], ["Si", 0.4978, 0.4974, 0.0893], ["Si", 0.7485, 0.7545, 0.0891], ["Si", 0.1292, 0.3715, 0.0429], ["Si", 0.3777, 0.1157, 0.0439], ["Si", 0.1252, 0.869, 0.043], ["Si", 0.3702, 0.6188, 0.0427], ["Si", 0.6276, 0.3702, 0.0467], ["Si", 0.8765, 0.1202, 0.0432], ["Si", 0.6227, 0.8725, 0.0395], ["Si", 0.8737, 0.6221, 0.0482], ["Si", 0.034, 0.2148, 0.0014], ["Si", 0.2384, 0.0053, 0.9976], ["Si", 0.0077, 0.7263, 0.0014], ["Si", 0.2206, 0.5215, 0.9955], ["Si", 0.5161, 0.2341, 0.0022], ["Si", 0.7279, 0.0252, 0.9963], ["Si", 0.5163, 0.7163, 0.9977], ["Si", 0.7306, 0.5184, 0.0043], ["O", 0.2498, 0.7246, 0.5722], ["O", 0.5437, 0.3135, 0.7537], ["Y", 0.5957, 0.5954, 0.8963], ["Y", 0.9384, 0.0034, 0.6378], ["O", 0.0366, 0.3144, 0.809], ["O", 0.9906, 0.6172, 0.5627], ["O", 0.4353, 0.2127, 0.5625], ["O", 0.8166, 0.3788, 0.5673], ["Y", 0.259, 0.8743, 0.6278], ["O", 0.1111, 0.6253, 0.9813], ["O", 0.1548, 0.0819, 0.7421], ["Y", 0.1304, 0.5978, 0.8942], ["O", 0.1928, 0.5533, 0.8322], ["O", 0.3507, 0.5622, 0.5121], ["O", 0.8499, 0.1939, 0.5004], ["O", 0.6318, 0.1618, 0.4601], ["O", 0.2462, 0.5585, 0.7451], ["O", 0.867, 0.9068, 0.5734], ["O", 0.0559, 0.8226, 0.6195], ["Y", 0.6664, 0.8467, 0.5806], ["Al", 0.3655, 0.3684, 0.9201], ["O", 0.4683, 0.929, 0.8862], ["Y", 0.0865, 0.8911, 0.7297], ["O", 0.9363, 0.6035, 0.8226], ["Al", 0.1786, 0.6356, 0.7011], ["O", 0.468, 0.5883, 0.5901], ["O", 0.4534, 0.4646, 0.8864], ["Y", 0.3433, 0.6756, 0.8117], ["O", 0.1547, 0.0409, 0.8648], ["O", 0.7015, 0.3864, 0.6822], ["O", 0.986, 0.2669, 0.9544], ["O", 0.6255, 0.1363, 0.9793], ["Y", 0.8013, 0.5644, 0.5444], ["Y", 0.4328, 0.2688, 0.637], ["O", 0.1195, 0.3001, 0.7003], ["O", 0.9272, 0.4728, 0.6558], ["O", 0.9317, 0.7747, 0.9593], ["O", 0.5119, 0.218, 0.8879], ["O", 0.7577, 0.6165, 0.7047], ["O", 0.284, 0.436, 0.5893], ["O", 0.4818, 0.8058, 0.5415], ["O", 0.6231, 0.6122, 0.9838], ["O", 0.2266, 0.787, 0.6952], ["O", 0.7396, 0.6597, 0.6056], ["Y", 0.1009, 0.3851, 0.6334], ["Al", 0.8367, 0.8446, 0.9204], ["O", 0.1309, 0.1293, 0.47], ["O", 0.9251, 0.0863, 0.8446], ["Al", 0.5349, 0.0866, 0.5565], ["O", 0.2573, 0.2682, 0.896], ["O", 0.4601, 0.52, 0.7878], ["Al", 0.9275, 0.2934, 0.5408], ["O", 0.8689, 0.1747, 0.6776], ["Y", 0.0517, 0.8019, 0.5485], ["Y", 0.846, 0.3977, 0.8318], ["Y", 0.7263, 0.8768, 0.7256], ["O", 0.9932, 0.4417, 0.8928], ["Al", 0.8532, 0.0435, 0.5395], ["Y", 0.5991, 0.5591, 0.6505], ["O", 0.409, 0.6869, 0.6614], ["Y", 0.0706, 0.2318, 0.8747], ["O", 0.4062, 0.938, 0.68], ["Al", 0.8286, 0.4694, 0.7024], ["O", 0.3077, 0.8458, 0.4781], ["O", 0.25, 0.9791, 0.5571], ["O", 0.462, 0.7397, 0.9485], ["O", 0.6801, 0.9027, 0.6516], ["Al", 0.4037, 0.7907, 0.7094], ["Y", 0.0664, 0.5122, 0.7781], ["Y", 0.6831, 0.2048, 0.7247], ["Y", 0.2261, 0.1836, 0.556], ["O", 0.2581, 0.4824, 0.9452], ["O", 0.967, 0.9725, 0.4994], ["Al", 0.1988, 0.1569, 0.6852], ["O", 0.4968, 0.9867, 0.6001], ["O", 0.3897, 0.1716, 0.8076], ["Y", 0.3709, 0.3938, 0.7363], ["Al", 0.3677, 0.9116, 0.5245], ["O", 0.2293, 0.2127, 0.6271], ["Al", 0.6027, 0.8595, 0.862], ["O", 0.2726, 0.3095, 0.4959], ["O", 0.9353, 0.8411, 0.8733], ["O", 0.3428, 0.8438, 0.7656], ["O", 0.1296, 0.019, 0.6622], ["O", 0.7479, 0.7374, 0.5052], ["O", 0.1292, 0.6776, 0.4839], ["Al", 0.3641, 0.8365, 0.9174], ["Y", 0.3873, 0.0474, 0.7516], ["O", 0.584, 0.0274, 0.726], ["Y", 0.4636, 0.4162, 0.5449], ["O", 0.686, 0.9931, 0.8473], ["O", 0.2711, 0.7451, 0.8842], ["Al", 0.3914, 0.6762, 0.5499], ["O", 0.9201, 0.1511, 0.5779], ["O", 0.7814, 0.9851, 0.947], ["O", 0.7767, 0.3541, 0.4377], ["O", 0.7926, 0.4746, 0.9583], ["O", 0.4403, 0.3158, 0.9681], ["O", 0.4154, 0.4496, 0.6695], ["Y", 0.1581, 0.5128, 0.5302], ["Al", 0.9059, 0.7602, 0.819], ["Y", 0.5301, 0.3376, 0.8262], ["O", 0.7008, 0.7793, 0.9009], ["O", 0.583, 0.3831, 0.604], ["O", 0.9452, 0.4367, 0.495], ["O", 0.0274, 0.8602, 0.7992], ["O", 0.1344, 0.1106, 0.9859], ["O", 0.7671, 0.7844, 0.7918], ["Al", 0.5499, 0.0008, 0.6594], ["O", 0.0275, 0.6497, 0.7199], ["Al", 0.7864, 0.0827, 0.814], ["O", 0.8078, 0.2894, 0.8951], ["Y", 0.9245, 0.6839, 0.6512], ["Y", 0.7538, 0.2761, 0.6239], ["Al", 0.8922, 0.3791, 0.931], ["Y", 0.3522, 0.1004, 0.8714], ["Y", 0.6372, 0.6251, 0.778], ["O", 0.4702, 0.0305, 0.5034], ["O", 0.3524, 0.1977, 0.7025], ["O", 0.8253, 0.0655, 0.7587], ["O", 0.6051, 0.4989, 0.5016], ["Y", 0.9884, 0.2088, 0.7452], ["O", 0.5531, 0.7503, 0.7313], ["O", 0.8766, 0.4004, 0.7523], ["O", 0.717, 0.2305, 0.8167], ["Y", 0.6812, 0.1408, 0.9006], ["O", 0.9112, 0.8699, 0.6929], ["O", 0.2959, 0.9476, 0.953], ["O", 0.6897, 0.0532, 0.549], ["Al", 0.0279, 0.96, 0.846], ["O", 0.6782, 0.4979, 0.8398], ["O", 0.1831, 0.5629, 0.6505], ["O", 0.0775, 0.3302, 0.5583], ["O", 0.5383, 0.7226, 0.8394], ["Al", 0.3394, 0.5576, 0.6299], ["O", 0.5978, 0.1596, 0.6534]]}, "structure_after_r2scan": {"lattice_angstrom": [[10.88, 0.0, 0.0], [0.0, 10.88, 0.0], [0.0, 0.0, 30.257]], "sites_fractional": [["Si", 0.0311, 0.0197, 0.4523], ["Si", 0.2214, 0.2456, 0.4507], ["Si", 0.9282, 0.4534, 0.4421], ["Si", 0.2326, 0.7441, 0.4523], ["Si", 0.5241, 0.0554, 0.4516], ["Si", 0.7766, 0.2056, 0.4535], ["Si", 0.5658, 0.5545, 0.452], ["Si", 0.7071, 0.7245, 0.453], ["Si", 0.1062, 0.3746, 0.4043], ["Si", 0.3727, 0.1427, 0.4062], ["Si", 0.1282, 0.8752, 0.4049], ["Si", 0.3782, 0.621, 0.413], ["Si", 0.6419, 0.4042, 0.4036], ["Si", 0.8882, 0.1048, 0.4014], ["Si", 0.6167, 0.8845, 0.4111], ["Si", 0.8632, 0.6363, 0.4069], ["Si", 0.9969, 0.2453, 0.3578], ["Si", 0.2543, 0.004, 0.3607], ["Si", 0.9996, 0.7524, 0.3609], ["Si", 0.2506, 0.501, 0.3629], ["Si", 0.5091, 0.2603, 0.3618], ["Si", 0.7459, 0.9918, 0.3602], ["Si", 0.4948, 0.7509, 0.3633], ["Si", 0.7597, 0.5131, 0.3553], ["Si", 0.125, 0.125, 0.3146], ["Si", 0.375, 0.375, 0.3146], ["Si", 0.125, 0.625, 0.3146], ["Si", 0.375, 0.875, 0.3146], ["Si", 0.625, 0.125, 0.3146], ["Si", 0.875, 0.375, 0.3146], ["Si", 0.625, 0.625, 0.3146], ["Si", 0.875, 0.875, 0.3146], ["Si", 0.0, 0.0, 0.2697], ["Si", 0.25, 0.25, 0.2697], ["Si", 0.0, 0.5, 0.2697], ["Si", 0.25, 0.75, 0.2697], ["Si", 0.5, 0.0, 0.2697], ["Si", 0.75, 0.25, 0.2697], ["Si", 0.5, 0.5, 0.2697], ["Si", 0.75, 0.75, 0.2697], ["Si", 0.125, 0.375, 0.2247], ["Si", 0.375, 0.125, 0.2247], ["Si", 0.125, 0.875, 0.2247], ["Si", 0.375, 0.625, 0.2247], ["Si", 0.625, 0.375, 0.2247], ["Si", 0.875, 0.125, 0.2247], ["Si", 0.625, 0.875, 0.2247], ["Si", 0.875, 0.625, 0.2247], ["Si", 0.0, 0.25, 0.1798], ["Si", 0.25, 0.0, 0.1798], ["Si", 0.0, 0.75, 0.1798], ["Si", 0.25, 0.5, 0.1798], ["Si", 0.5, 0.25, 0.1798], ["Si", 0.75, 0.0, 0.1798], ["Si", 0.5, 0.75, 0.1798], ["Si", 0.75, 0.5, 0.1798], ["Si", 0.125, 0.125, 0.1348], ["Si", 0.375, 0.375, 0.1348], ["Si", 0.125, 0.625, 0.1348], ["Si", 0.375, 0.875, 0.1348], ["Si", 0.625, 0.125, 0.1348], ["Si", 0.875, 0.375, 0.1348], ["Si", 0.625, 0.625, 0.1348], ["Si", 0.875, 0.875, 0.1348], ["Si", 0.0008, 0.9949, 0.0889], ["Si", 0.2545, 0.2491, 0.0881], ["Si", 0.0023, 0.4938, 0.0899], ["Si", 0.2515, 0.7486, 0.0889], ["Si", 0.501, 0.9951, 0.0887], ["Si", 0.7552, 0.2482, 0.09], ["Si", 0.4978, 0.4973, 0.0893], ["Si", 0.7477, 0.7555, 0.0896], ["Si", 0.127, 0.3716, 0.0415], ["Si", 0.3773, 0.1171, 0.0432], ["Si", 0.125, 0.8693, 0.0428], ["Si", 0.3694, 0.6184, 0.0424], ["Si", 0.6285, 0.3718, 0.0464], ["Si", 0.8761, 0.1205, 0.0434], ["Si", 0.6212, 0.872, 0.0393], ["Si", 0.8739, 0.6243, 0.0493], ["Si", 0.0311, 0.2132, 0.9998], ["Si", 0.2375, 0.0055, 0.9972], ["Si", 0.0064, 0.7266, 0.0016], ["Si", 0.2186, 0.5241, 0.9948], ["Si", 0.5176, 0.2355, 0.0019], ["Si", 0.7267, 0.0259, 0.9972], ["Si", 0.5157, 0.715, 0.9971], ["Si", 0.7334, 0.5214, 0.005], ["O", 0.2501, 0.7337, 0.5714], ["O", 0.5344, 0.303, 0.7538], ["Y", 0.6016, 0.594, 0.8951], ["Y", 0.9397, 0.01, 0.6366], ["O", 0.0379, 0.3186, 0.8086], ["O", 0.992, 0.6214, 0.5638], ["O", 0.4417, 0.2225, 0.5632], ["O", 0.815, 0.381, 0.5664], ["Y", 0.2589, 0.8794, 0.6286], ["O", 0.1093, 0.627, 0.981], ["O", 0.1545, 0.0917, 0.7414], ["Y", 0.1171, 0.6043, 0.889], ["O", 0.201, 0.545, 0.8323], ["O", 0.3533, 0.5684, 0.5122], ["O", 0.8513, 0.1971, 0.4998], ["O", 0.6327, 0.1638, 0.4586], ["O", 0.2484, 0.5694, 0.7457], ["O", 0.8677, 0.9098, 0.573], ["O", 0.0578, 0.8309, 0.6187], ["Y", 0.6664, 0.8521, 0.5801], ["Al", 0.366, 0.3763, 0.9209], ["O", 0.4668, 0.9245, 0.8858], ["Y", 0.08, 0.9047, 0.7298], ["O", 0.9587, 0.617, 0.8291], ["Al", 0.1784, 0.6457, 0.7019], ["O", 0.467, 0.5979, 0.591], ["O", 0.4607, 0.4628, 0.8862], ["Y", 0.3461, 0.6751, 0.8114], ["O", 0.1543, 0.0475, 0.8657], ["O", 0.6981, 0.3992, 0.6878], ["O", 0.9788, 0.2588, 0.9523], ["O", 0.6265, 0.1372, 0.9796], ["Y", 0.8026, 0.5679, 0.5455], ["Y", 0.4399, 0.2763, 0.6383], ["O", 0.1267, 0.3116, 0.7012], ["O", 0.9206, 0.4712, 0.6546], ["O", 0.9301, 0.7741, 0.9594], ["O", 0.5193, 0.2099, 0.8858], ["O", 0.7651, 0.6316, 0.7023], ["O", 0.2827, 0.446, 0.5894], ["O", 0.4815, 0.8134, 0.5408], ["O", 0.6247, 0.6127, 0.9837], ["O", 0.2226, 0.7989, 0.6978], ["O", 0.7403, 0.6653, 0.6057], ["Y", 0.1032, 0.3924, 0.6337], ["Al", 0.8354, 0.8464, 0.9214], ["O", 0.1301, 0.1303, 0.4684], ["O", 0.9192, 0.0952, 0.8491], ["Al", 0.5375, 0.0929, 0.556], ["O", 0.2646, 0.2706, 0.8967], ["O", 0.4629, 0.5181, 0.7873], ["Al", 0.9275, 0.295, 0.5413], ["O", 0.8747, 0.1863, 0.6785], ["Y", 0.0531, 0.8068, 0.5481], ["Y", 0.8471, 0.395, 0.8322], ["Y", 0.7287, 0.8699, 0.7231], ["O", 0.9935, 0.4352, 0.8922], ["Al", 0.8531, 0.0457, 0.5388], ["Y", 0.5965, 0.5763, 0.6534], ["O", 0.399, 0.6981, 0.6605], ["Y", 0.0813, 0.2392, 0.8743], ["O", 0.4093, 0.9441, 0.6802], ["Al", 0.8305, 0.4822, 0.7036], ["O", 0.304, 0.8515, 0.4786], ["O", 0.2515, 0.9887, 0.5577], ["O", 0.4605, 0.7367, 0.9479], ["O", 0.6797, 0.9051, 0.6508], ["Al", 0.4035, 0.7972, 0.7097], ["Y", 0.0684, 0.5178, 0.7784], ["Y", 0.686, 0.207, 0.7262], ["Y", 0.2306, 0.1918, 0.5572], ["O", 0.2587, 0.4863, 0.9448], ["O", 0.9666, 0.9739, 0.4985], ["Al", 0.2013, 0.1646, 0.6851], ["O", 0.5005, 0.9967, 0.6004], ["O", 0.3858, 0.1716, 0.8093], ["Y", 0.3669, 0.3973, 0.7365], ["Al", 0.3658, 0.9186, 0.5246], ["O", 0.2334, 0.2236, 0.6277], ["Al", 0.6023, 0.8603, 0.8617], ["O", 0.2679, 0.3133, 0.4956], ["O", 0.9338, 0.8496, 0.8745], ["O", 0.3559, 0.8476, 0.7663], ["O", 0.1297, 0.0289, 0.6615], ["O", 0.7507, 0.7372, 0.5044], ["O", 0.1287, 0.6799, 0.4838], ["Al", 0.3615, 0.8333, 0.9171], ["Y", 0.3935, 0.0541, 0.7517], ["O", 0.591, 0.0268, 0.7254], ["Y", 0.4689, 0.4261, 0.5472], ["O", 0.6851, 0.9926, 0.8449], ["O", 0.2669, 0.7459, 0.8829], ["Al", 0.3915, 0.6838, 0.55], ["O", 0.9206, 0.153, 0.5772], ["O", 0.7811, 0.9857, 0.948], ["O", 0.7778, 0.3555, 0.4366], ["O", 0.8039, 0.4816, 0.9604], ["O", 0.4457, 0.3158, 0.9666], ["O", 0.4124, 0.4585, 0.6702], ["Y", 0.1599, 0.5159, 0.5301], ["Al", 0.9101, 0.7684, 0.8204], ["Y", 0.5306, 0.3335, 0.8259], ["O", 0.7008, 0.7814, 0.9007], ["O", 0.5868, 0.3973, 0.6072], ["O", 0.9454, 0.4387, 0.4949], ["O", 0.0255, 0.8732, 0.8001], ["O", 0.1336, 0.1107, 0.9847], ["O", 0.7736, 0.7784, 0.7905], ["Al", 0.5537, 0.0073, 0.6597], ["O", 0.0259, 0.6505, 0.7199], ["Al", 0.7898, 0.0834, 0.8133], ["O", 0.7869, 0.307, 0.8961], ["Y", 0.928, 0.688, 0.6493], ["Y", 0.7606, 0.2981, 0.6281], ["Al", 0.8898, 0.3785, 0.9309], ["Y", 0.3555, 0.0992, 0.8731], ["Y", 0.638, 0.6245, 0.7779], ["O", 0.4676, 0.0385, 0.503], ["O", 0.3548, 0.2008, 0.702], ["O", 0.8366, 0.0681, 0.7588], ["O", 0.6055, 0.502, 0.5013], ["Y", 0.991, 0.2184, 0.7441], ["O", 0.5544, 0.7413, 0.7267], ["O", 0.8814, 0.4175, 0.7538], ["O", 0.7211, 0.2321, 0.8134], ["Y", 0.6887, 0.1396, 0.9003], ["O", 0.9118, 0.8742, 0.6907], ["O", 0.2951, 0.9466, 0.9526], ["O", 0.6894, 0.0509, 0.5456], ["Al", 0.0251, 0.9694, 0.8481], ["O", 0.6842, 0.503, 0.8374], ["O", 0.1792, 0.5734, 0.6508], ["O", 0.0769, 0.3343, 0.5593], ["O", 0.5418, 0.7219, 0.8383], ["Al", 0.3366, 0.5658, 0.6302], ["O", 0.605, 0.167, 0.6543]]}, "definitions": "The barrier for holes is the channel's valence edge less the insulator's, and that for electrons is the insulator's conduction edge less the channel's. By our own rule, the glass's valence edge passes over one filled level for every 20 anions, which in oxides usually puts it 0.2 to 0.7 eV under the highest, and with nitrogen can put it further. Its conduction edge passes over up to as many empty levels that are spread over fewer than ten atoms.", "run_times": ["r²SCAN and HSE06 on the channel's crystal in our DFT code (8 atoms): 26 s on 16 vCPUs (Intel Xeon).", "melt, quench and vibrations of the glass with PET-MAD, 6 runs (105 atoms): 1,989 to 2,184 s each on 4 vCPUs (AMD EPYC).", "r²SCAN relaxation of the glass in our DFT code, 6 runs (105 atoms): 94 to 702 s each on 16 vCPUs (AMD EPYC, Intel Xeon).", "levels of the glass in our DFT code, once with HSE06 and twice with dielectric-dependent PBE0, 6 runs (105 atoms): 182 to 399 s each on 16 vCPUs (AMD EPYC, Intel Xeon).", "melt and quench of the insulator on the channel with PET-MAD, 10 runs (224 atoms): 549 to 5,176 s each on 16 vCPUs (AMD EPYC, Intel Xeon).", "r²SCAN relaxation of the stack in our DFT code, 10 runs (224 atoms): 84 to 418 s each on 16 vCPUs (AMD EPYC, Intel Xeon)."]}